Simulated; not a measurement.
{"formula": "Sc2RhIn8", "space_group": "P4/mmm", "property": "optical response and colour of a metal", "method": {"name": "r²SCAN", "program": "dft", "known_error": "In our tests on 21 metals, its reflectance near 633 nm missed the measured one by 4 percentage points in the median, but by 19 to 28 in copper, TiN and AuAl₂, and in an earlier test by 38 in VN."}, "notes": ["The spectrum is that of independent particles, without local fields or spin–orbit coupling. The free electrons' damping isn't calculated, but taken as 0.1 eV. The transitions between bands are smeared by 0.1 eV, and their lifetimes, which would smooth peaks and dips, are left out.", "A reflectance is a flat surface's at normal incidence, and the colour is that of its mirror reflection in daylight. They and ε are means over polarisations. The film is free-standing and has that mean ε, and the sunlight is AM1.5G. The sphere is far smaller than the wavelength, and a value for a range is a mean over photon energy. The dip is the lowest clear local minimum from 390 to 750 nm, and its place is only rough.", "The lowest plasmon is taken as the first energy at which ε₁ rises through zero with an ε₂ under 2, or under 5 if that zero is sharp. The strongest peak of energy loss can lie far higher. Over 8 eV ε₁ often grazes zero, so the plasmon can be many eV wide, and another zero could have counted. Its energy hasn't been tested against measurement."], "structure": {"cell": {"a": 4.536, "c": 11.824}, "sites": [["Sc", "2g", 0, 0, 0.3119], ["Rh", "1a", 0, 0, 0], ["In", "2e", 0, 0.5, 0.5], ["In", "2h", 0.5, 0.5, 0.3096], ["In", "4i", 0, 0.5, 0.1275]], "relaxed_in": "r²SCAN", "starting_structure": "a guess, made by putting other elements into a known structure and scaling its cell"}, "values": {"unscreened_plasma_energy_of_free_electrons_eV": 4.6, "least_unscreened_plasma_energy_over_polarisations_eV": 3.5, "polarisation_of_plasmon_and_onset": "across c", "lowest_plasmon_eV": 12.33, "interband_onset_eV": null, "reflectance_percent": {"450 nm": 59, "550 nm": 64, "633 nm": 64, "650 nm": 64}, "permittivity_at_633_nm": {"ε1": -5.6, "ε2": 29}, "dip_in_reflectance": {"wavelength_nm": 400, "reflectance_percent": 55}, "interband_ε2": {"0.5 eV": 49, "0.75 eV": 39, "1 eV": 43, "1.25 eV": 38, "1.5 eV": 36, "2 eV": 29, "3 eV": 15, "5 eV": 7.9}, "plasmonic_quality_−ε1/ε2_at_633_nm": 0.19, "colour_CIELAB": {"L*": 84, "a*": -1, "b*": 4, "C*": 4}, "sunlight_absorbed_by_an_opaque_piece_percent": 36, "daylight_through_a_10_nm_film_percent": 17, "width_of_hyperbolic_range_eV": 0.0, "absorption_of_a_small_sphere_in_water_um2_per_um3": {"400 to 700 nm": 13, "700 to 1350 nm": 3.8}, "mean_interband_ε2_from_800_to_2500_nm": 40}, "ground_state": {"method": "r²SCAN", "program": "dft", "energy_above_hull_meV_per_atom": 0, "magnetic_order": "none"}, "notes_on_the_results": {"notes": ["The free electrons' plasma energy is 4.60 eV (5.1 across c and 3.5 along c). The plasmon is given for light polarised across c, where the crystal conducts best. That polarisation's ε₁ first rises through zero at 1.11 eV, but with an ε₂ of 36 that is too damped to count as a plasmon. The lowest zero that is sharp, or has little loss, is the plasmon at 12.33 eV.", "For light polarised across c, the ε₂ of the transitions between bands is already over 1 at 0.3 eV, the lowest energy that is looked at, so no onset is given. A clear window, in which it stays under 1 just above the plasmon, is looked for only where the plasmon lies under 5 eV.", "At 633 nm, by axis, ε is −8.6 + 26i across c and 0.47 + 36i along c.", "The absorption of a small sphere of it in water has no strong, clear peak between 0.5 and 5 eV, but rises to 65 μm² per μm³ by 5 eV. The sphere's plasmon needs ε₁ near −3.5 and a small ε₂.", "From 0.54 eV to 1.10 eV, ε₁ is negative for one polarisation and positive for another, and that is the widest of several such stretches. But to count as hyperbolic it has to be larger in size than ε₂ in both, and no such range is 0.05 eV wide. Within that stretch it comes nearest at 0.79 eV, where ε is −13 + 39i across c and 16 + 53i along c."]}, "run_times": {"this_property": ["r²SCAN single point with independent-particle optics (11 atoms, 256 k-points, 128-point k-mesh for the optics, 158 bands, k·p interpolation between the k-points): 2.2 min on 4 vCPUs (AMD EPYC)."]}}